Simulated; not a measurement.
{"series": "CH3CC* → CH2CC* + H*, on the clean faces of conductors", "what_changes": "the face", "about": "These values are gathered from the members' own records, and the series may have further members that aren't given here. A pair of members is compared in the methods that have both. The methods disagree on it if two put it in opposite orders, each by more than any stated margin, and it's otherwise too close to tell if one is within that margin. Signs are counted likewise. A percentage is null where the mean size is within the margin. Agreement between methods doesn't show that they're right.", "quantities": [{"quantity": "the reaction's energy, in eV", "methods_and_checks": ["Plane-wave PAW DFT. rev-vdW-DF2 made the structures and vibrations, from starts that learned potentials proposed, and r²SCAN+rVV10, optB88-vdW and RPBE are single points on those structures. optB88-vdW is close kin to rev-vdW-DF2, so their agreement shows little, and RPBE has no dispersion, so it binds large fragments too weakly. A star marks what is adsorbed. Each fragment is alone in its cell on a clean face, where a film that grows is crowded and rough. Energies are electronic, with no zero-point energy unless they say so. Against 9 binding energies of H, O and small molecules on Ru, Rh and Ir, derived from measurements, the mean absolute error was 0.33 eV (29% of the mean size) in rev-vdW-DF2, 0.49 (43%) in r²SCAN+rVV10, 0.33 (29%) in optB88-vdW and 0.29 (25%) in RPBE. In rev-vdW-DF2, all of them were too strong. RPBE's error is mostly that of NH₃ and two alkanes, which it binds too weakly or not at all. In rev-vdW-DF2, 7 differences between them of over 0.2 eV (0.61 on average) were 25% off, and 100% had the right sign. So rev-vdW-DF2 missed our pass mark (0.2 eV and 25%, with differences under 50% off and 85% right in sign). Trends between faces are barely tested. No measured case had a halogen, a precursor or a large ligand, or was on Mo or a compound."], "members": [{"member": "Al₃Sc(111)", "rev-vdW-DF2": 0.31, "r²SCAN+rVV10": 0.35, "optB88-vdW": 0.33, "RPBE": 0.31}, {"member": "Al₃Ta(110)", "rev-vdW-DF2": 0.55, "r²SCAN+rVV10": 0.6, "optB88-vdW": 0.54, "RPBE": 0.75}, {"member": "Al₃Ti(110)", "rev-vdW-DF2": 0.32, "r²SCAN+rVV10": 0.32, "optB88-vdW": 0.32, "RPBE": 0.38}, {"member": "C49-TiSi₂(021)", "rev-vdW-DF2": 0.23, "r²SCAN+rVV10": 0.08, "optB88-vdW": 0.23, "RPBE": 0.37}, {"member": "Co(0001)", "rev-vdW-DF2": 0.25, "r²SCAN+rVV10": 0.26, "optB88-vdW": 0.32, "RPBE": 0.45}, {"member": "CoAl(110)", "rev-vdW-DF2": 0.12, "r²SCAN+rVV10": 0.1, "optB88-vdW": 0.16, "RPBE": 0.19}, {"member": "CoSi(100)", "rev-vdW-DF2": 0.53, "r²SCAN+rVV10": 0.43, "optB88-vdW": 0.71, "RPBE": 0.86}, {"member": "CoSi₂(110)", "rev-vdW-DF2": 0.35, "r²SCAN+rVV10": 0.24, "optB88-vdW": 0.32, "RPBE": 0.42}, {"member": "CoSi₂(111)", "rev-vdW-DF2": 0.46, "r²SCAN+rVV10": 0.27, "optB88-vdW": 0.49, "RPBE": 0.52}, {"member": "CsCl-type RuSi(110)", "rev-vdW-DF2": 0.5, "r²SCAN+rVV10": 0.56, "optB88-vdW": 0.47, "RPBE": 0.55}, {"member": "Cu(111)", "rev-vdW-DF2": 0.68, "r²SCAN+rVV10": 0.45, "optB88-vdW": 0.76, "RPBE": 0.97}, {"member": "D0₂₃-ZrAl₃(110)", "rev-vdW-DF2": 0.1, "r²SCAN+rVV10": 0.08, "optB88-vdW": 0.12, "RPBE": 0.12}, {"member": "HfN(100)", "rev-vdW-DF2": -0.08, "r²SCAN+rVV10": -0.36, "optB88-vdW": -0.2, "RPBE": -0.03}, {"member": "IrAl(110)", "rev-vdW-DF2": 0.1, "r²SCAN+rVV10": 0.01, "optB88-vdW": 0.19, "RPBE": 0.24}, {"member": "IrSi(011)", "rev-vdW-DF2": 0.6, "r²SCAN+rVV10": 0.58, "optB88-vdW": 0.61, "RPBE": 0.52}, {"member": "MnP-type RhSi(011)", "rev-vdW-DF2": 0.76, "r²SCAN+rVV10": 0.73, "optB88-vdW": 0.76, "RPBE": 0.95}, {"member": "Mo(110)", "rev-vdW-DF2": 0.16, "r²SCAN+rVV10": 0.13, "optB88-vdW": 0.2, "RPBE": 0.28}, {"member": "Mo(111)", "rev-vdW-DF2": -0.35, "r²SCAN+rVV10": -0.41, "optB88-vdW": -0.37, "RPBE": -0.35}, {"member": "Mo(321)", "rev-vdW-DF2": -0.21, "r²SCAN+rVV10": -0.31, "optB88-vdW": -0.23, "RPBE": -0.23}, {"member": "Mo₅Si₃(110)", "rev-vdW-DF2": 0.34, "r²SCAN+rVV10": 0.33, "optB88-vdW": 0.37, "RPBE": 0.53}, {"member": "NbSi₂(10-12)", "rev-vdW-DF2": 0.23, "r²SCAN+rVV10": 0.21, "optB88-vdW": 0.32, "RPBE": 0.52}, {"member": "Ni(111)", "rev-vdW-DF2": 0.19, "r²SCAN+rVV10": 0.13, "optB88-vdW": 0.24, "RPBE": 0.38}, {"member": "NiAl(100)", "rev-vdW-DF2": -0.27, "r²SCAN+rVV10": -0.38, "optB88-vdW": -0.33, "RPBE": -0.13}, {"member": "NiAl(110)", "rev-vdW-DF2": 0.53, "r²SCAN+rVV10": 0.42, "optB88-vdW": 0.6, "RPBE": 0.67}, {"member": "NiSi(111)", "rev-vdW-DF2": -0.28, "r²SCAN+rVV10": -0.5, "optB88-vdW": -0.3, "RPBE": -0.1}, {"member": "NiSi₂(111)", "rev-vdW-DF2": 0.29, "r²SCAN+rVV10": 0.09, "optB88-vdW": 0.2, "RPBE": 0.33}, {"member": "Ni₂Al₃(10-11)", "rev-vdW-DF2": -0.05, "r²SCAN+rVV10": -0.1, "optB88-vdW": -0.13, "RPBE": 0.1}, {"member": "PtSi(011)", "rev-vdW-DF2": -0.28, "r²SCAN+rVV10": -0.5, "optB88-vdW": -0.24, "RPBE": -0.01}, {"member": "RhAl(110)", "rev-vdW-DF2": 0.47, "r²SCAN+rVV10": 0.4, "optB88-vdW": 0.57, "RPBE": 0.62}, {"member": "Ru(0001)", "rev-vdW-DF2": 0.14, "r²SCAN+rVV10": 0.08, "optB88-vdW": 0.2, "RPBE": 0.34}, {"member": "Ru(10-11)", "rev-vdW-DF2": -0.06, "r²SCAN+rVV10": -0.19, "optB88-vdW": 0.02, "RPBE": 0.18}, {"member": "Ru(10-15)", "rev-vdW-DF2": -0.23, "r²SCAN+rVV10": -0.33, "optB88-vdW": -0.18, "RPBE": -0.07}, {"member": "RuAl(100)", "rev-vdW-DF2": 0.25, "r²SCAN+rVV10": 0.48, "optB88-vdW": 0.14, "RPBE": 0.36}, {"member": "RuAl(110)", "rev-vdW-DF2": 0.13, "r²SCAN+rVV10": 0.04, "optB88-vdW": 0.2, "RPBE": 0.21}, {"member": "ScSi(010)", "rev-vdW-DF2": -0.18, "r²SCAN+rVV10": -0.21, "optB88-vdW": -0.22, "RPBE": -0.04}, {"member": "TaSi₂(10-12)", "rev-vdW-DF2": 0.46, "r²SCAN+rVV10": 0.44, "optB88-vdW": 0.56, "RPBE": 0.77}, {"member": "Ti₅Si₃(0001)", "note": "CH3CC* has no spin in r²SCAN+rVV10, which would make the slab a stronger magnet. Its energy includes rev-vdW-DF2's change with spin less the clean slab's, of -0.01 eV. CH3CC* had the program's warning on its electronic state: unconfirmed state. CH2CC* has no spin in r²SCAN+rVV10, which would make the slab a stronger magnet. Its energy includes rev-vdW-DF2's change with spin less the clean slab's, of 0.00 eV. CH2CC* had the program's warning on its electronic state: unconfirmed state. H* has no spin in r²SCAN+rVV10, which would make the slab a stronger magnet. Its energy includes rev-vdW-DF2's change with spin less the clean slab's, of -0.03 eV. H* had the program's warning on its electronic state: changed order, unconfirmed state.", "rev-vdW-DF2": -0.21, "r²SCAN+rVV10": -0.23, "optB88-vdW": -0.19, "RPBE": 0.03}, {"member": "W(110)", "rev-vdW-DF2": 0.13, "r²SCAN+rVV10": 0.05, "optB88-vdW": 0.18, "RPBE": 0.23}, {"member": "hexagonal MoSi₂(10-11)", "rev-vdW-DF2": 0.68, "r²SCAN+rVV10": 0.69, "optB88-vdW": 0.64, "RPBE": 0.66}, {"member": "tetragonal MoSi₂(112)", "note": "CH3CC* moves distant atoms of the slab by up to 0.58 Å, so its energy may include a change of the face itself.", "rev-vdW-DF2": 0.45, "r²SCAN+rVV10": 0.41, "optB88-vdW": 0.45, "RPBE": 0.4}, {"member": "β-Mo₂N(001)", "note": "CH2CC* had the program's warning on its electronic state: density in vacuum.", "rev-vdW-DF2": -0.43, "r²SCAN+rVV10": -0.5, "optB88-vdW": -0.35, "RPBE": -0.19}, {"member": "δ-Ni₂Si(100)", "rev-vdW-DF2": 0.46, "r²SCAN+rVV10": 0.39, "optB88-vdW": 0.55, "RPBE": 0.76}, {"member": "ε-TaN(10-11)", "rev-vdW-DF2": -0.78, "r²SCAN+rVV10": -0.8, "optB88-vdW": -0.84, "RPBE": -0.75}, {"member": "η₂-CuAl(001)", "rev-vdW-DF2": 0.06, "r²SCAN+rVV10": 0.13, "optB88-vdW": 0.03, "RPBE": 0.42}, {"member": "θ-CuAl₂(001)", "note": "CH3CC* moves distant atoms of the slab by up to 0.53 Å, so its energy may include a change of the face itself. CH2CC* moves an atom of the slab by 0.77 Å, so it doesn't simply lie on the face as that was cut.", "rev-vdW-DF2": 0.04, "r²SCAN+rVV10": 0.1, "optB88-vdW": -0.08, "RPBE": 0.15}, {"member": "θ-CuAl₂(101)", "rev-vdW-DF2": 0.13, "r²SCAN+rVV10": 0.13, "optB88-vdW": 0.13, "RPBE": 0.22}], "agreement": {"margin": 0.05, "all methods but RPBE": {"on_each_member's_sign": {"agree": 39, "disagree": 1, "too_close_to_tell": 6}, "on_each_pair's_order": {"agree": 811, "disagree": 48, "too_close_to_tell": 176}}, "all methods": {"on_each_member's_sign": {"agree": 35, "disagree": 3, "too_close_to_tell": 8}, "on_each_pair's_order": {"agree": 769, "disagree": 83, "too_close_to_tell": 183}}, "r²SCAN+rVV10 against rev-vdW-DF2": {"on_each_member's_sign": {"agree": 41, "disagree": 0, "too_close_to_tell": 5}, "on_each_pair's_order": {"agree": 854, "disagree": 23, "too_close_to_tell": 158}, "mean_difference": -0.0587, "mean_absolute_difference_as_percent_of_the_mean_size": 26.1, "mean_absolute_difference_in_changes_between_members_as_percent_of_their_mean_size": 26.2}, "optB88-vdW against rev-vdW-DF2": {"on_each_member's_sign": {"agree": 42, "disagree": 0, "too_close_to_tell": 4}, "on_each_pair's_order": {"agree": 880, "disagree": 8, "too_close_to_tell": 147}, "mean_difference": 0.0148, "mean_absolute_difference_as_percent_of_the_mean_size": 16.9, "mean_absolute_difference_in_changes_between_members_as_percent_of_their_mean_size": 19.4}, "RPBE against rev-vdW-DF2": {"on_each_member's_sign": {"agree": 39, "disagree": 1, "too_close_to_tell": 6}, "on_each_pair's_order": {"agree": 851, "disagree": 36, "too_close_to_tell": 148}, "mean_difference": 0.136, "mean_absolute_difference_as_percent_of_the_mean_size": 45.9, "mean_absolute_difference_in_changes_between_members_as_percent_of_their_mean_size": 32.3}}}, {"quantity": "the barrier, as the rise from the reactants to the highest of them, the top and the products, in eV", "methods_and_checks": ["Plane-wave PAW DFT. rev-vdW-DF2 made the structures and vibrations, from starts that learned potentials proposed, and r²SCAN+rVV10, optB88-vdW and RPBE are single points on those structures. optB88-vdW is close kin to rev-vdW-DF2, so their agreement shows little, and RPBE has no dispersion, so it binds large fragments too weakly. A star marks what is adsorbed. Each fragment is alone in its cell on a clean face, where a film that grows is crowded and rough. Energies are electronic, with no zero-point energy unless they say so. Against 15 barriers of small molecules on Ru, Rh, Ir and NiAl, derived from measurements (three are those of functionals that match molecular beams, one of them RPBE), the mean absolute error was 0.41 eV (46% of the mean size) in rev-vdW-DF2, 0.50 (55%) in r²SCAN+rVV10, 0.35 (39%) in optB88-vdW and 0.16 (18%) in RPBE. On average rev-vdW-DF2 put the 7 from the gas 0.56 eV (77%) too low, the 5 splittings on the surface 0.29 eV (31%) too low and the 3 recombinations 0.28 eV (22%) too high. In rev-vdW-DF2, 29 differences between them of over 0.2 eV (0.87 on average) were 58% off, and 86% had the right sign. So rev-vdW-DF2 missed our pass mark (0.2 eV and 25%, with differences under 50% off and 85% right in sign). RPBE met it. Trends between faces are barely tested. No measured case had a halogen, a precursor or a large ligand, or was on Mo or a silicide."], "members": [{"member": "Al₃Sc(111)", "rev-vdW-DF2": 0.96, "r²SCAN+rVV10": 1.12, "optB88-vdW": 1.0, "RPBE": 0.9}, {"member": "Al₃Ta(110)", "rev-vdW-DF2": 1.35, "r²SCAN+rVV10": 1.47, "optB88-vdW": 1.39, "RPBE": 1.58}, {"member": "Al₃Ti(110)", "rev-vdW-DF2": 1.29, "r²SCAN+rVV10": 1.32, "optB88-vdW": 1.3, "RPBE": 1.28}, {"member": "C49-TiSi₂(021)", "rev-vdW-DF2": 1.09, "r²SCAN+rVV10": 1.15, "optB88-vdW": 1.16, "RPBE": 1.31}, {"member": "Co(0001)", "rev-vdW-DF2": 0.72, "r²SCAN+rVV10": 0.76, "optB88-vdW": 0.81, "RPBE": 0.93}, {"member": "CoAl(110)", "rev-vdW-DF2": 0.99, "r²SCAN+rVV10": 1.0, "optB88-vdW": 1.05, "RPBE": 1.15}, {"member": "CoSi(100)", "rev-vdW-DF2": 0.91, "r²SCAN+rVV10": 0.82, "optB88-vdW": 1.14, "RPBE": 1.29}, {"member": "CoSi₂(110)", "rev-vdW-DF2": 1.19, "r²SCAN+rVV10": 1.26, "optB88-vdW": 1.32, "RPBE": 1.41}, {"member": "CoSi₂(111)", "rev-vdW-DF2": 1.53, "r²SCAN+rVV10": 1.68, "optB88-vdW": 1.52, "RPBE": 1.59}, {"member": "CsCl-type RuSi(110)", "rev-vdW-DF2": 1.27, "r²SCAN+rVV10": 1.37, "optB88-vdW": 1.31, "RPBE": 1.43}, {"member": "Cu(111)", "rev-vdW-DF2": 1.39, "r²SCAN+rVV10": 1.26, "optB88-vdW": 1.5, "RPBE": 1.7}, {"member": "D0₂₃-ZrAl₃(110)", "rev-vdW-DF2": 1.1, "r²SCAN+rVV10": 1.14, "optB88-vdW": 1.16, "RPBE": 1.13}, {"member": "HfN(100)", "rev-vdW-DF2": 1.06, "r²SCAN+rVV10": 1.01, "optB88-vdW": 1.06, "RPBE": 1.26}, {"member": "IrAl(110)", "rev-vdW-DF2": 1.01, "r²SCAN+rVV10": 1.07, "optB88-vdW": 1.07, "RPBE": 1.08}, {"member": "IrSi(011)", "rev-vdW-DF2": 1.22, "r²SCAN+rVV10": 1.53, "optB88-vdW": 1.13, "RPBE": 1.32}, {"member": "MnP-type RhSi(011)", "rev-vdW-DF2": 1.78, "r²SCAN+rVV10": 1.96, "optB88-vdW": 1.77, "RPBE": 1.93}, {"member": "Mo(110)", "rev-vdW-DF2": 0.7, "r²SCAN+rVV10": 0.73, "optB88-vdW": 0.78, "RPBE": 0.83}, {"member": "Mo(111)", "rev-vdW-DF2": 0.41, "r²SCAN+rVV10": 0.43, "optB88-vdW": 0.46, "RPBE": 0.47}, {"member": "Mo(321)", "rev-vdW-DF2": 0.47, "r²SCAN+rVV10": 0.44, "optB88-vdW": 0.52, "RPBE": 0.51}, {"member": "Mo₅Si₃(110)", "rev-vdW-DF2": 1.41, "r²SCAN+rVV10": 1.42, "optB88-vdW": 1.47, "RPBE": 1.59}, {"member": "NbSi₂(10-12)", "rev-vdW-DF2": 1.17, "r²SCAN+rVV10": 1.22, "optB88-vdW": 1.24, "RPBE": 1.36}, {"member": "Ni(111)", "rev-vdW-DF2": 0.78, "r²SCAN+rVV10": 0.79, "optB88-vdW": 0.87, "RPBE": 0.96}, {"member": "NiAl(100)", "rev-vdW-DF2": 1.2, "r²SCAN+rVV10": 1.18, "optB88-vdW": 1.22, "RPBE": 1.33}, {"member": "NiAl(110)", "rev-vdW-DF2": 1.32, "r²SCAN+rVV10": 1.31, "optB88-vdW": 1.39, "RPBE": 1.53}, {"member": "NiSi(111)", "rev-vdW-DF2": 0.71, "r²SCAN+rVV10": 0.65, "optB88-vdW": 0.73, "RPBE": 0.86}, {"member": "NiSi₂(111)", "rev-vdW-DF2": 1.23, "r²SCAN+rVV10": 1.37, "optB88-vdW": 1.23, "RPBE": 1.39}, {"member": "Ni₂Al₃(10-11)", "rev-vdW-DF2": 1.13, "r²SCAN+rVV10": 1.24, "optB88-vdW": 1.12, "RPBE": 1.22}, {"member": "PtSi(011)", "rev-vdW-DF2": 1.23, "r²SCAN+rVV10": 1.26, "optB88-vdW": 1.25, "RPBE": 1.41}, {"member": "RhAl(110)", "rev-vdW-DF2": 1.2, "r²SCAN+rVV10": 1.27, "optB88-vdW": 1.27, "RPBE": 1.29}, {"member": "Ru(0001)", "rev-vdW-DF2": 0.74, "r²SCAN+rVV10": 0.72, "optB88-vdW": 0.83, "RPBE": 0.92}, {"member": "Ru(10-11)", "rev-vdW-DF2": 0.67, "r²SCAN+rVV10": 0.62, "optB88-vdW": 0.76, "RPBE": 0.86}, {"member": "Ru(10-15)", "rev-vdW-DF2": 0.39, "r²SCAN+rVV10": 0.34, "optB88-vdW": 0.47, "RPBE": 0.54}, {"member": "RuAl(100)", "rev-vdW-DF2": 1.52, "r²SCAN+rVV10": 1.6, "optB88-vdW": 1.53, "RPBE": 1.77}, {"member": "RuAl(110)", "rev-vdW-DF2": 0.76, "r²SCAN+rVV10": 0.7, "optB88-vdW": 0.86, "RPBE": 0.82}, {"member": "ScSi(010)", "rev-vdW-DF2": 0.82, "r²SCAN+rVV10": 0.86, "optB88-vdW": 0.81, "RPBE": 0.98}, {"member": "TaSi₂(10-12)", "rev-vdW-DF2": 1.35, "r²SCAN+rVV10": 1.4, "optB88-vdW": 1.42, "RPBE": 1.53}, {"member": "Ti₅Si₃(0001)", "note": "CH3CC* has no spin in r²SCAN+rVV10, which would make the slab a stronger magnet. Its energy includes rev-vdW-DF2's change with spin less the clean slab's, of -0.01 eV. CH3CC* had the program's warning on its electronic state: unconfirmed state. CH2CC* has no spin in r²SCAN+rVV10, which would make the slab a stronger magnet. Its energy includes rev-vdW-DF2's change with spin less the clean slab's, of 0.00 eV. CH2CC* had the program's warning on its electronic state: unconfirmed state. H* has no spin in r²SCAN+rVV10, which would make the slab a stronger magnet. Its energy includes rev-vdW-DF2's change with spin less the clean slab's, of -0.03 eV. H* had the program's warning on its electronic state: changed order, unconfirmed state. The top has no spin in r²SCAN+rVV10, which would make the slab a stronger magnet. Its energy includes rev-vdW-DF2's change with spin less the clean slab's, of -0.01 eV. The top had the program's warning on its electronic state: unconfirmed state.", "rev-vdW-DF2": 1.43, "r²SCAN+rVV10": 1.51, "optB88-vdW": 1.48, "RPBE": 1.62}, {"member": "W(110)", "rev-vdW-DF2": 0.71, "r²SCAN+rVV10": 0.73, "optB88-vdW": 0.8, "RPBE": 0.84}, {"member": "hexagonal MoSi₂(10-11)", "rev-vdW-DF2": 1.43, "r²SCAN+rVV10": 1.49, "optB88-vdW": 1.47, "RPBE": 1.56}, {"member": "tetragonal MoSi₂(112)", "note": "CH3CC* moves distant atoms of the slab by up to 0.58 Å, so its energy may include a change of the face itself. The top moves distant atoms of the slab by up to 0.6 Å, so its energy may include a change of the face itself.", "rev-vdW-DF2": 1.74, "r²SCAN+rVV10": 1.88, "optB88-vdW": 1.71, "RPBE": 1.86}, {"member": "β-Mo₂N(001)", "note": "CH2CC* had the program's warning on its electronic state: density in vacuum.", "rev-vdW-DF2": 0.37, "r²SCAN+rVV10": 0.33, "optB88-vdW": 0.44, "RPBE": 0.59}, {"member": "δ-Ni₂Si(100)", "rev-vdW-DF2": 0.87, "r²SCAN+rVV10": 0.82, "optB88-vdW": 1.0, "RPBE": 1.25}, {"member": "ε-TaN(10-11)", "rev-vdW-DF2": 0.56, "r²SCAN+rVV10": 0.61, "optB88-vdW": 0.53, "RPBE": 0.54}, {"member": "η₂-CuAl(001)", "rev-vdW-DF2": 1.32, "r²SCAN+rVV10": 1.36, "optB88-vdW": 1.41, "RPBE": 1.76}, {"member": "θ-CuAl₂(001)", "note": "CH3CC* moves distant atoms of the slab by up to 0.53 Å, so its energy may include a change of the face itself. CH2CC* moves an atom of the slab by 0.77 Å, so it doesn't simply lie on the face as that was cut.", "rev-vdW-DF2": 1.16, "r²SCAN+rVV10": 1.21, "optB88-vdW": 1.18, "RPBE": 1.13}, {"member": "θ-CuAl₂(101)", "rev-vdW-DF2": 1.17, "r²SCAN+rVV10": 1.21, "optB88-vdW": 1.23, "RPBE": 1.29}], "agreement": {"margin": 0.05, "all methods but RPBE": {"on_each_member's_sign": {"agree": 46, "disagree": 0}, "on_each_pair's_order": {"agree": 847, "disagree": 31, "too_close_to_tell": 157}}, "all methods": {"on_each_member's_sign": {"agree": 46, "disagree": 0}, "on_each_pair's_order": {"agree": 802, "disagree": 66, "too_close_to_tell": 167}}, "r²SCAN+rVV10 against rev-vdW-DF2": {"on_each_member's_sign": {"agree": 46, "disagree": 0}, "on_each_pair's_order": {"agree": 886, "disagree": 14, "too_close_to_tell": 135}, "mean_difference": 0.0389, "mean_absolute_difference_as_percent_of_the_mean_size": 6.4, "mean_absolute_difference_in_changes_between_members_as_percent_of_their_mean_size": 21.7}, "optB88-vdW against rev-vdW-DF2": {"on_each_member's_sign": {"agree": 46, "disagree": 0}, "on_each_pair's_order": {"agree": 899, "disagree": 3, "too_close_to_tell": 133}, "mean_difference": 0.0509, "mean_absolute_difference_as_percent_of_the_mean_size": 5.6, "mean_absolute_difference_in_changes_between_members_as_percent_of_their_mean_size": 14.3}, "RPBE against rev-vdW-DF2": {"on_each_member's_sign": {"agree": 46, "disagree": 0}, "on_each_pair's_order": {"agree": 861, "disagree": 25, "too_close_to_tell": 149}, "mean_difference": 0.154, "mean_absolute_difference_as_percent_of_the_mean_size": 15.0, "mean_absolute_difference_in_changes_between_members_as_percent_of_their_mean_size": 27.8}}}]}